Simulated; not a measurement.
{"formula": "CdZn7Se8", "space_group": "F-43m", "property": "lattice thermal conductivity", "of": {"temperature_K": 600}, "method": {"name": "the phonons' Boltzmann equation with three-phonon, four-phonon and isotope scattering, and wave-like tunnelling between branches, on forces from r²SCAN", "program": "The DFT code, phono3py 4.13 and FourPhonon 1.3, with our own scripts for the force constants", "known_error": "In our tests near 300 K, some in PBEsol, crystals that were too anharmonic for this method or had imaginary modes came out at 0.3 to 4 times the measured value."}, "notes": ["The conductivity is the ordered model's. Scattering by disorder is left out, so the disordered alloy's may be several times lower, above all where it mixes unlike masses.", "This cell is nearly made up of copies of a smaller one, whose branches it folds together, so tunnelling's share isn't settled. In our test, on structures that a learned potential relaxed and with its forces, practically pure MgO, Si and AlN in cells of 16 to 64 atoms got 11 to 25% less conductivity than in their own cells, and up to 22% of it counted as tunnelling, against under 1%.", "Wavevectors q are in the reciprocal axes of the conventional cell.", "The remaining notes are on the crystal's structure and ground state.", "The gap in r²SCAN is typically 20 to 30% too narrow, by our tests."], "caution": "Some of these results are doubtful; see the notes after them.", "structure": {"cell": {"a": 11.452}, "sites": [["Cd", "4a", 0, 0, 0], ["Zn", "4b", 0.5, 0.5, 0.5], ["Zn", "24g", 0.0007, 0.25, 0.25], ["Se", "16e", 0.3749, 0.3749, 0.3749], ["Se", "16e", 0.8692, 0.8692, 0.8692]], "relaxed_in": "r²SCAN", "starting_structure": "an ordered model of a disordered alloy, made by putting other elements into a structure from the Materials Project or the Crystallography Open Database and relaxing it with the learned potential PET-OMat"}, "values": {"conductivity_W_per_m_K": null}, "ground_state": {"method": "r²SCAN", "program": "dft", "energy_above_hull_meV_per_atom": 12, "magnetic_order": "none"}, "notes_on_the_results": {"notes": ["The conductivity isn't settled, since in displacements as large as thermal motion's at 600 K the cubic forces are 31.3% of the harmonic ones, and we trust force constants of the lattice at rest only up to 30%. Its phonons' widths are on average 3.1% of their frequencies. The fitted force constants give no imaginary phonon.", "The solution itself came to 4.08 W/(m K), as a mean over directions. That and the figures below may be far off, and count as no values. In our tests, crystals that were too anharmonic mostly came out at 0.4 to 0.9 times their measured conductivities, but CuI at 4 times. The force constants were fitted to the forces in 54 randomly displaced supercells, with Born charges found by perturbation theory with r²SCAN.", "The heat capacity is 1.74 MJ/(m³ K). In displacements as large as classical thermal motion's, the cubic forces are 31% of the harmonic ones. The strongest bonds set that figure, which says little of a loosely held atom. Over all the modes, most of which carry little heat, the phonons' widths are on average 3.1% of their frequencies, and would be 1.6% without four-phonon scattering. Four-phonon collisions make 26% of the scattering of those that carry the heat.", "Half of the heat is carried by phonons below 34 cm⁻¹, and nine tenths below 98, in a spectrum that reaches 241. Half is carried by free paths of over 58 nm, in modes that hold 0.80% of the heat capacity. Half is carried by phonons that are faster than 2.0 km/s, and half by those that live longer than 28 ps. These medians follow whichever modes still carry the heat, so more scattering can raise them.", "By frequency, in steps of 20 cm⁻¹ from zero, the shares of the heat are 12, 47, 12, 10, 10, 3 and 2%, with 4% above 140. By branch, counted from the lowest at each wavevector, the first 6 carry 27, 20, 18, 3, 2 and 1%, and the other 42 together 29%.", "These are the 8 modes with the largest shares of the heat on this mesh of 343 wavevectors, each with its number of equivalent wavevectors, its frequency, speed and lifetime, and their joint share: branch 3 at q = (1/7, 1/7, 1/7), ×8, 34 cm⁻¹, 4.5 km/s, 36 ps, 9.0%; branch 3 at q = (2/7, 0, 0), ×6, 33 cm⁻¹, 3.9 km/s, 59 ps, 8.0%; branch 2 at q = (1/7, 1/7, 1/7), ×8, 14 cm⁻¹, 1.9 km/s, 140 ps, 6.2%; branch 1 at q = (1/7, 1/7, 1/7), ×8, 14 cm⁻¹, 1.9 km/s, 140 ps, 6.2%; branch 1 at q = (3/7, 1/7, 1/7), ×24, 30 cm⁻¹, 2.2 km/s, 33 ps, 4.3%; branch 2 at q = (3/7, 1/7, 1/7), ×24, 31 cm⁻¹, 2.0 km/s, 34 ps, 3.5%; branch 1 at q = (2/7, 0, 0), ×6, 21 cm⁻¹, 2.4 km/s, 69 ps, 3.4%; branch 2 at q = (2/7, 0, 0), ×6, 21 cm⁻¹, 2.4 km/s, 69 ps, 3.4%. The modes nearest Γ also stand for the longer waves that the mesh misses, so their shares, and those of the lowest frequencies, depend on the mesh. The four-phonon rates are sampled at random, so the lifetime and share of a mode that is scattered mostly that way can be far off.", "It would be 37% higher without four-phonon scattering, 2% higher with one isotope of each element, and 1% lower by relaxation times, which treat every collision as resisting the flow. Tunnelling between modes gives 8% of it, or 0.34 W/(m K), which is left out of the shares of the heat above. Tunnelling isn't calculated again for any figure in grains, with one isotope or without four-phonon scattering. Our own correction for the longest sound waves, which phono3py's mesh samples poorly, gives 15% of the conductivity. In grains of 100 nm, whose walls scatter every phonon, it is 2.56 W/(m K), or 63% as much.", "A separate calculation of its harmonic spectrum, by frozen waves, found no imaginary mode at its own wavevectors."]}, "run_times": {"this_property": ["Drawing of randomly displaced supercells: 2 s on 4 vCPUs (AMD EPYC).", "r²SCAN single point, 6 runs (48 atoms, 4 k-points): 21 to 26 s each on 4 vCPUs (AMD EPYC), summing to 2.4 min.", "r²SCAN single point, 52 runs: from 12 s (48 atoms, 2×2×2 k-mesh) to 79 s (80 atoms, 12 k-points) on 16 vCPUs, summing to 24 min.", "r²SCAN DFPT permittivity and Born charges with their ground state (16 atoms, 4×4×4 k-mesh, 4×4×4 k-mesh for the density and further k-points of its own for the field's response): 30 s on 16 vCPUs (AMD EPYC).", "phono3py and FourPhonon, phonon Boltzmann transport with three-phonon scattering and randomly sampled four-phonon processes, after a fit of force constants to given forces (16 atoms, 343 three-phonon q-points): 46 s on 16 vCPUs (Intel Xeon).", "Together these used 6.9 vCPU-hours."]}}